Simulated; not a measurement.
{"formula": "HfPd5Zn4", "space_group": "P4/mmm", "property": "plasma frequency and Fermi velocity", "method": {"name": "r²SCAN", "program": "The DFT code and BoltzTraP2 26.3.1", "known_error": "In our tests on 28 metals, its plasma frequencies missed the measured ones by 13% in the median and were mostly too high, most of all in the magnets Fe and FeSn, at 1.7 and 2.6 times the measured."}, "notes": ["BoltzTraP2 interpolated the bands from 904 irreducible k-points. The sums over the Fermi surface are at 300 K, without spin–orbit coupling. The plasma frequency is Drude's, unscreened. All electrons are taken to have one mean free path λ, which isn't calculated. Correlations that make electrons heavier are left out."], "values": {"plasma_frequency_eV": 5.5, "rms_fermi_velocity_1e5_m_per_s": 6.54, "resistivity_times_mean_free_path_1e-16_ohm_m2": 11.6, "lowest_plasma_frequency_eV": 4.81, "highest_plasma_frequency_eV": 5.81, "resistivity_times_mean_free_path_along_best_axis_1e-16_ohm_m2": 9.74, "resistivity_times_mean_free_path_along_worst_axis_1e-16_ohm_m2": 19.1}, "structure": {"cell": {"a": 3.046, "c": 15.85}, "sites": [["Hf", "1a", 0, 0, 0], ["Pd", "1d", 0.5, 0.5, 0.5], ["Pd", "2h", 0.5, 0.5, 0.1186], ["Pd", "2h", 0.5, 0.5, 0.3112], ["Zn", "2g", 0, 0, 0.2158], ["Zn", "2g", 0, 0, 0.4054]], "relaxed_in": "r²SCAN", "starting_structure": "a calculated one from the Alexandria database"}, "ground_state": {"method": "r²SCAN", "program": "dft", "energy_above_hull_meV_per_atom": 39, "magnetic_order": "none"}, "notes_on_the_results": {"notes": ["The plasma frequency is 5.81 eV in the ab plane and 4.81 along c, with a root mean square of 5.50. On their own k-mesh, these sums have 0.40 states per eV and atom at the Fermi level.", "The resistivity times λ is 9.74 × 10⁻¹⁶ Ω m² in the ab plane and 19.1 along c, with a harmonic mean of 11.6."]}, "run_times": {"this_property": ["r²SCAN single point with band energies (10 atoms, 324 k-points, bands at 63 k-points): 21 s on 4 vCPUs (AMD EPYC).", "r²SCAN single point with band energies, 6 runs (10 atoms, 324 k-points): from 12 s (bands at 144 k-points) to 19 s (bands at 904 k-points) on 16 vCPUs (AMD EPYC), summing to 1.8 min.", "BoltzTraP2, band interpolation and Boltzmann transport, 4 runs (10 atoms, 9 bands): from 9 s (144 irreducible k-points) to 14 s (904 irreducible k-points) on 4 vCPUs (AMD EPYC), summing to 43 s.", "Together these used 32 vCPU-minutes."]}}